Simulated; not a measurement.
{"formula": "Rb2Pd3Se4", "space_group": "Fmmm", "property": "relaxed structure and formation energy", "method": {"name": "r²SCAN+rVV10", "program": "dft"}, "notes": ["A learned potential took the relaxation's first steps, and DFT finished it. No distortion of lower symmetry was looked for, except any that an order of spins or orbitals brings, so the crystal may be unstable against one.", "The hull is built from a list of measured and predicted phases of these elements, in the same method. Most of those were relaxed by a learned potential and then loosely by DFT, which in a few left the potential's cell as it was.", "In our tests the cohesive energies of 22 transition metals missed by 0.4 eV per atom on average, and a compound carries its elements' errors in proportion.", "A label such as Pd1 counts that element's sites, in the structure's order.", "The formation energy is relative to bcc Rb, fcc Pd (ferromagnetic in r²SCAN+rVV10, unlike the real metal; the moments lower that metal by about 10 meV per Pd atom) and trigonal Se."], "caution": "Some of these results are doubtful; see the notes after them.", "structure": {"cell": {"a": 6.386, "b": 10.987, "c": 13.496}, "sites": [["Rb", "8i", 0, 0, 0.3498], ["Pd", "4a", 0, 0, 0], ["Pd", "8e", 0.25, 0.25, 0], ["Se", "16m", 0, 0.167, 0.122]], "relaxed_in": "r²SCAN+rVV10", "before_relaxation": {"source": "a calculated one from the Alexandria database", "space_group": "Fmmm", "cell": {"a": 6.574, "b": 11.163, "c": 14.011}, "sites": [["Rb", "8i", 0, 0, 0.3509], ["Pd", "4a", 0, 0, 0], ["Pd", "8e", 0.25, 0.25, 0], ["Se", "16m", 0, 0.1678, 0.1168]]}}, "values": {"formation_energy_eV_per_atom": -0.812, "energy_above_hull_meV_per_atom": 0, "cohesive_energy_eV_per_atom": 3.68, "band_gap_eV": 0.94, "gap_is_direct": false, "least_direct_gap_eV": 1.08, "density_g_per_cm3": 5.65, "volume_Å3_per_atom": 26.3, "magnetic_order": "none", "dimensions_of_bonding": 3, "is_polar": false, "nearest_neighbours_Å": {"Pd–Se": 2.47, "Rb–Se": 3.58}, "neighbours": {"Rb": "8 Se (2 at 3.58, 2 at 3.68 and 4 at 3.70 Å)", "Pd1": "4 Se at 2.47 Å [PdSe₄ square, angles 84 to 96°]", "Pd2": "4 Se at 2.47 Å [PdSe₄ square, angles 84 to 96°]", "Se": "3 Pd at 2.47 Å and 4 Rb (1 at 3.58, 1 at 3.68 and 2 at 3.70 Å)"}, "shortest_distances_of_other_pairs_Å": {"Pd–Pd": 3.18, "Rb–Pd": 3.77}, "lowest_mixture_of_other_formulas": [{"formula": "Rb2PdSe2", "space_group": "Immm", "share_of_atoms": 0.459, "formation_energy_eV_per_atom": -1.047, "structure_is_from": "the Materials Project"}, {"formula": "Pd17Se15", "space_group": "Pm-3m", "share_of_atoms": 0.309, "formation_energy_eV_per_atom": -0.371, "structure_is_from": "the Materials Project"}, {"formula": "RbPd2Se3", "space_group": "R-3m", "share_of_atoms": 0.232, "formation_energy_eV_per_atom": -0.69, "structure_is_by_analogy": true}], "energy_above_that_mixture_meV_per_atom": -57}, "notes_on_the_results": {"notes": ["Through its 4 Se, each Pd shares edges with 4 Pd. That count leaves out Rb.", "Another structure of this formula, one from the Materials Project in space group Fddd, lies 1 meV per atom below the crystal, which counts as a tie, and has nearly the same volume.", "The relaxed crystal is itself among the listed phases, one built by analogy with a form of Cs₂Pd₃Se₄.", "No moments survive from a start with parallel spins.", "The band gap is indirect, from the zone-boundary point k = (0, 1, 1) to a point near k = (0.44, 0, 0.98). The least direct gap lies at a point near k = (0, 0.83, 0.99). Here k is in the reciprocal axes of the conventional cell.", "At its size, the gap in r²SCAN+rVV10 is typically 20 to 40% too narrow, by our tests, and can be under half the real one."], "on_the_method": {"known_error": "On compounds with a large volume per atom in our tests, it missed measured formation enthalpies by 0.06 eV per atom and volumes by 1.7% on average. Its competing phases and elements may have used any of our builds. Put on one zero, their energies agreed within 0.13 meV per atom in nine of ten, but about one magnetic run in fifty ended in another state."}}, "run_times": {"relaxation_and_ground_state": ["The learned potential PET-MAD, first guess at the structure, which DFT may not use (9 atoms): 14 s on 4 vCPUs (AMD EPYC).", "r²SCAN+rVV10 single point, 2 runs (9 atoms): 22 s (192 k-points) and 23 s (45 k-points, spin-polarised) on 4 vCPUs (Intel Xeon).", "r²SCAN+rVV10 relaxation (9 atoms, 45 k-points, 5 steps): 26 s on 4 vCPUs (Intel Xeon).", "r²SCAN+rVV10 single point with band energies, 2 runs (9 atoms, 5×5×5 k-mesh): 4 s (bands at 46 k-points) and 10 s (bands at 121 k-points) on 16 vCPUs.", "r²SCAN+rVV10 single point with band energies (9 atoms, 5×5×5 k-mesh, bands at 30 k-points): 30 s on 4 vCPUs (Intel Xeon).", "Together these used 11 vCPU-minutes."]}}